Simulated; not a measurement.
{"formula": "MnPd3Zn12", "space_group": "P4/mmm", "property": "Bader charges", "method": {"name": "r²SCAN, with Bader's analysis of the density", "program": "our DFT code", "known_error": "In our tests on over 100 crystals, our DFT code's and VASP's mean charges of an element differed by 0.01 e in the median, and by about 0.3 e at most, in perchlorates, where our DFT code's match a calculation with all the electrons."}, "notes": ["Sites are numbered by element in the order of the structure's list, and are given only where an element's atoms differ by 0.05 e or more.", "A Bader charge is not an oxidation state: in a salt it's usually smaller, and in an alloy it also counts how the atoms share the space.", "Our own script averages the atoms' charges, and gives any maximum of the density on a bond between two like atoms of a non-metal or metalloid to those atoms.", "Electrons between the atoms, as in an electride, count as an atom's unless the density has a maximum there.", "The remaining notes are on the crystal's structure and ground state.", "r²SCAN can give a metal moments that are too large, or that the real one lacks, and can choose the wrong order."], "structure": {"cell": {"a": 3.819, "c": 15.213}, "sites": [["Mn", "1a", 0, 0, 0], ["Pd", "1b", 0, 0, 0.5], ["Pd", "2g", 0, 0, 0.2473], ["Zn", "1c", 0.5, 0.5, 0], ["Zn", "1d", 0.5, 0.5, 0.5], ["Zn", "2h", 0.5, 0.5, 0.2521], ["Zn", "4i", 0, 0.5, 0.1241], ["Zn", "4i", 0, 0.5, 0.3748]], "relaxed_in": "r²SCAN", "starting_structure": "a calculated one from the Alexandria database"}, "values": {"mean_charges_e": {"Mn": 0.44, "Pd": -0.65, "Zn": 0.12}, "charges_of_unlike_sites_e": {"Zn1": -0.15, "Zn2": 0.21, "Zn3": 0.22, "Zn4": 0.04, "Zn5": 0.21}, "mean_basin_volumes_Å3": {"Mn": 12.7, "Pd": 17.6, "Zn": 13.0}}, "ground_state": {"method": "r²SCAN", "program": "our DFT code", "energy_above_hull_meV_per_atom": 20, "magnetic_order": "ferromagnetic"}, "run_times": {"this_property": ["Our DFT code, r²SCAN single point with Bader charges (16 atoms, 1,296 k-points, spin-polarised): 2.0 min on 16 vCPUs (AMD EPYC)."]}}